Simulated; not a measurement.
{"formula": "HfIr2Si2", "space_group": "P4/nmm", "property": "Mössbauer parameters", "of": {"nucleus": "193Ir"}, "method": {"name": "r²SCAN", "program": "dft", "known_error": "These runs use's own PAW data, which differ from the ground state's."}, "notes": ["Spin–orbit coupling is left out, which can move the gradients at and beside Hf and Ir. In our tests it moved some heavy elements' by next to nothing, and Bi's in Bi₂Se₃ by over half."], "structure": {"origin_choice": 2, "cell": {"a": 3.957, "c": 9.949}, "sites": [["Hf", "2c", 0.25, 0.25, 0.2369], ["Ir", "2a", 0.75, 0.25, 0], ["Ir", "2c", 0.25, 0.25, 0.6332], ["Si", "2b", 0.75, 0.25, 0.5], ["Si", "2c", 0.25, 0.25, 0.8636]], "relaxed_in": "r²SCAN", "starting_structure": "a calculated one from the Alexandria database"}, "values": {"sites": {"Ir1": {"isomer_shift_mm_per_s": 0.03, "quadrupole_splitting_mm_per_s": 0.27, "Vzz_1e21_V_per_m2": 1.72, "asymmetry": 0, "Vzz_axis": "along c"}, "Ir2": {"isomer_shift_mm_per_s": 1.36, "quadrupole_splitting_mm_per_s": -0.14, "Vzz_1e21_V_per_m2": -0.94, "asymmetry": 0, "Vzz_axis": "along c (towards a neighbouring Si)"}}, "mean_isomer_shift_mm_per_s": 0.69}, "ground_state": {"method": "r²SCAN", "program": "dft", "energy_above_hull_meV_per_atom": 71, "magnetic_order": "none"}, "notes_on_the_results": {"notes": ["The parameters are for atoms at rest. Velocities are for the γ ray of 73 keV. The splitting has the sign of eQVzz, for the ground level's tabulated quadrupole moment Q of +751 mb (Stone, IAEA, INDC(NDS)-0833, 2021). A site's number counts its element's sites in the structure's order.", "By Löwdin's projections in the DFT code, Ir1's d orbitals hold 8.08 electrons, and dxy + dx²−y² − (dxz + dyz)/2 − dz² is −0.10, with z along the axis of Vzz; Ir2's d orbitals hold 8.17 electrons, and dxy + dx²−y² − (dxz + dyz)/2 − dz² is +0.01, with z along the axis of Vzz. These counts move charge from anions to cations, so they compare only between sites with like neighbours, and to about 0.03 electron. A positive imbalance makes Vzz more positive, but uneven p orbitals, which aren't counted, often outweigh it.", "The isomer shift is against Ir metal, from the density at the nucleus by a straight line that is fitted to the measured shifts of 7 sites. So few sites make the known error itself unsure, and five of them are complex ions, which we calculated in salts of our own choice."]}, "run_times": {"this_property": ["r²SCAN single point with electric field gradients (10 atoms, 2,560 k-points): 84 s on 4 vCPUs (Intel Xeon).", "r²SCAN single point with electric field gradients on a coarser k-mesh as a check (10 atoms, 1,280 k-points): 42 s on 4 vCPUs (Intel Xeon).", "r²SCAN single point (10 atoms, 588 k-points): 23 s on 4 vCPUs (AMD EPYC).", "Together these used 9.9 vCPU-minutes."]}}